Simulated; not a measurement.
{"title": "Diffusion of Au through HfC, by Hf vacancies", "series": ["Au in conducting carbides, on a metal's site", "Guests in HfC, on the Hf site"], "method": "Plane-wave PAW DFT in our DFT code, in a neutral periodic cell of the ideal crystal, of fixed size, at 0 K, with no zero-point energy or spin–orbit coupling. The learned potentials PET-MAD-S 1.6 and PET-OMat-S 1.0 proposed starting structures, and give none of the values. r²SCAN relaxed them with quicker settings: a 2×2×2 k-mesh, a smearing of 0.2 eV, coarser grids, larger cores for a host's late metals, and plane waves that fade out around 390 eV. r²SCAN's energies are single points at those structures, on a 5×5×5 mesh (interpolated from a coarser one) with that cutoff at 450 eV and a search for lower electronic and magnetic states, and are extrapolated from a smearing of 0.1 eV to none. PBEsol, RPBE and optB86b-vdW gave single points on the coarse mesh, with spin only where r²SCAN has moments and with those structures stretched to each one's own lattice, and take r²SCAN's correction for the mesh.", "search": "As the barrier was high, each potential led a search of its own. In the one that is kept, the potential found 103 forms and tried 389 paths between them. Over both, r²SCAN made 95 relaxations, screened the saddles that could matter by single points, and made 82 climbing-image elastic bands, from bent starts. No saddle's vibrations were calculated. The search allows one vacancy, within 6.0 Å of the guest, and at most one host atom on a wrong site, so it leaves out clusters of vacancies. This is diffusion through the perfect lattice, while in a real film grain boundaries are often much faster.", "definitions": "The migration barrier is the highest saddle of the lowest path found on which the guest can travel without end, over the defect's lowest form. The pair has to travel as a whole, so the vacancy must also get round the guest, or leave it and come back. A binding energy is positive where the two attract. The activation energies are the highest saddle over the lone guest on its site, with and without the cost of making the vacancy, and hold at low temperature while few guests are paired. But where a vacancy costs less than the binding energy, most guests on these sites are paired in equilibrium, so the one with equilibrium vacancies counts from the pair, and equals the migration barrier. Clusters aren't allowed for. A guest that prefers another sort of site has to pay that difference too. A removed host atom goes to a reservoir at either of two limits. Each is where the host meets that pure element (hexagonal close-packed Hf; diamond) or, if that comes first, where the other element's vacancies cost nothing. Each method has its own limits, which are named as in r²SCAN. These are outer bounds, which ignore antisites, the host's other compounds and any that the guest would form. A relaxation volume is by how much the defect would swell a free crystal, and directions are on the conventional cell's three axes.", "known_errors": "Against measurements, the main method's activation energies with equilibrium vacancies, taken at a pure element's chemical potential or midway between the two and not at these records' narrower limits, were 51% off on average (2.25 eV, and at worst 101% too high, for Mo in MoSi₂) for 10 cases in TiC, ZrC, NbC, NiAl, MoSi₂, TiSi₂, CoSi₂ and TiN, and 9 were too high. That misses our mark for the values. The other functionals erred alike. The cell's size and the search's limits explain a part. The rest, which wasn't tested, is probably that real samples are off stoichiometry, and diffuse by clusters of defects or along boundaries. So diffusion in a real film may be many decades faster. The barrier wasn't checked apart from the other terms. In tests, a final mesh 1.6 times as dense moved 9 barriers by 0.01 eV on average (0.4% of their size, and 0.03 eV at most), and 21 vacancies' formation energies by 0.03 eV on average (1.4% of their size, and 0.13 eV at most). Cells of twice the size moved 14 barriers by 0.09 eV on average (3.0% of their size, and 0.39 eV at most), and 12 vacancies' formation energies by 0.07 eV on average (2.3% of their size, and 0.29 eV at most). VASP in our DFT code's place moved 7 barriers by 0.01 eV on average (0.3% of their size, and 0.02 eV at most), and 4 vacancies' formation energies by 0.01 eV on average (0.3% of their size, and 0.02 eV at most). The search can miss a lower path or form. Of 53 routes that a test searched again, twice as hard and with other potentials, 4 ended with a saddle or a resting form over 0.1 eV lower, and 2 with one that much higher, by up to 23% of the barrier. Binding energies are less sure in proportion. The denser mesh moved 7 of them by 0.03 eV on average (9% of their size, and 0.06 eV at most), and the larger cells moved 10 by 0.04 eV (10%, and 0.14 eV at most).", "doubts": ["Some of these results are doubtful; see the notes after them."], "host": {"name": "HfC", "structure": "rock salt", "space_group": "Fm-3m (225)", "r²SCAN lattice constants, Å": [4.641, 4.641, 4.641], "r²SCAN bulk modulus, GPa": 245, "supercell": "128 sites, at least 13.13 Å from their images", "formation energy, eV per atom": {"r²SCAN": -1.14, "PBEsol": -1.0, "RPBE": -0.97, "optB86b-vdW": -1.05}, "r²SCAN mean Bader charges, e": {"Hf": 2.07, "C": -2.07}, "r²SCAN chemical potentials, in eV from the pure elements'": {"Hf-rich (where C vacancies cost nothing)": {"Hf": -0.84, "C": -1.44}, "C-rich": {"Hf": -2.28, "C": 0.0}}}, "values": {"migration barrier, eV": {"r²SCAN": 4.64, "PBEsol": 5.14, "RPBE": 4.52, "optB86b-vdW": 4.67}, "vacancy's formation energy, eV": {"against pure Hf": {"r²SCAN": 9.13, "PBEsol": 9.01, "RPBE": 8.19, "optB86b-vdW": 9.04}, "Hf-rich (where C vacancies cost nothing)": {"r²SCAN": 8.29, "RPBE": 7.36, "optB86b-vdW": 8.36}, "C-rich": {"r²SCAN": 6.85, "RPBE": 6.24, "optB86b-vdW": 6.94}}, "activation energy with equilibrium vacancies, eV": {"Hf-rich (where C vacancies cost nothing)": {"r²SCAN": 10.06, "PBEsol": 9.82, "RPBE": 8.85, "optB86b-vdW": 9.98}, "C-rich": {"r²SCAN": 8.62, "PBEsol": 8.6, "RPBE": 7.73, "optB86b-vdW": 8.56}}, "the lone vacancy": "It rebuilds itself, which gains 0.72 eV in r²SCAN with the quicker settings. Empty or shared sites: Hf, C. An atom of C lies off the sites, 1.35 Å from an atom of C.", "binding energy of the lowest pair, eV": {"r²SCAN": 2.87, "RPBE": 3.03, "optB86b-vdW": 3.05}, "activation energy at a fixed concentration of vacancies, eV": {"r²SCAN": 1.77}, "the path's highest hop that moves the guest": {"in which": "an atom of Hf moves 2.71 Å, an atom of C moves 1.75 Å and the guest moves 1.01 Å", "its top over the lowest pair, eV": {"r²SCAN": 4.6, "PBEsol": 4.91, "RPBE": 4.39, "optB86b-vdW": 4.64}}, "directions": "That barrier is for travel in all three dimensions."}, "rates": {"about": "Each is log₁₀ of a rate in s⁻¹, as ν exp(−E/kT) with that functional's energy. ν is 19 THz, the frequency in a sine-shaped well of the limiting hop's r²SCAN height, length and mass. That leaves out the entropy and the number of equivalent hops, which can add two or more decades, and an error of 0.1 eV is 0.75 decades at 400 °C.", "one pair's passages over the highest saddle": {"100 °C": {"r²SCAN": -49.4, "PBEsol": -56.1, "RPBE": -47.7, "optB86b-vdW": -49.8}, "400 °C": {"r²SCAN": -21.5, "PBEsol": -25.2, "RPBE": -20.5, "optB86b-vdW": -21.7}, "800 °C": {"r²SCAN": -8.5, "PBEsol": -10.9, "RPBE": -7.9, "optB86b-vdW": -8.6}}}, "the lowest form, in r²SCAN": {"form": "The guest is on a site of Hf, 0.06 Å from its centre. Empty or shared sites: C (2.4 Å from the guest), C (2.4 Å from the guest), Hf (3.3 Å from the guest). An atom of C (4.0 Å from the guest) lies off the sites, 1.48 Å from an atom of C. An atom of C (4.0 Å from the guest) lies off the sites, 1.48 Å from an atom of C.", "guest's nearest atoms' distances, Å": {"C": [2.3, 2.3, 2.38, 2.38]}, "guest's Bader charge, e": -0.26, "guest's Bader volume, Å³": 22.7, "guest's moment, μB": 0.0, "relaxation volume, Å³": -4.7, "atoms around the guest (x y z from it, Å)": "C 2.30 -0.09 0.08; C -2.30 -0.08 0.09; C 0.00 -0.05 -2.38; C 0.00 2.38 0.05; Hf 0.00 2.27 -2.27; Hf 2.28 -0.05 -2.27; Hf -2.28 2.28 0.05; Hf 2.29 2.28 0.05; Hf -2.29 -0.05 -2.28; Hf 2.35 -0.05 2.35; Hf -2.35 -2.35 0.05; Hf 0.00 -2.34 -2.38; Hf 0.00 2.38 2.34; Hf 2.36 -2.37 0.02; Hf -2.36 -0.02 2.37"}, "the highest saddle, in r²SCAN": {"on a hop in which": "an atom of C moves 2.09 Å", "guest's nearest atoms' distances, Å": {"C": [2.21, 2.3, 2.43, 2.45]}, "guest's Bader charge, e": -0.25, "guest's Bader volume, Å³": 21.0, "guest's moment, μB": 0.0, "relaxation volume, Å³": 4.0, "atoms around the guest (x y z from it, Å)": "C -0.04 2.21 -0.01; C 0.08 -2.25 0.46; C -0.02 -0.14 -2.43; C 2.45 -0.11 -0.08; C 0.92 -2.37 1.50; C -3.07 -0.08 0.75; Hf -2.34 2.14 0.02; Hf -2.00 -0.25 2.45; Hf 2.32 2.17 -0.05; Hf -0.02 2.16 -2.36; Hf 0.01 2.30 2.29; Hf 2.39 -0.07 2.22; Hf 2.33 -0.12 -2.37; Hf -2.39 -2.41 0.07; Hf -2.33 -0.14 -2.48; Hf -0.01 -2.41 -2.42; Hf 2.48 -2.43 -0.18"}, "path": {"about": "Energies here are r²SCAN's with the quicker settings, over form A, which is the lowest with the final ones. These hops can be repeated without end, and each round advances the guest by 1.64 Å along [1 0 1] on average.", "forms": {"A": {"energy, eV": 0.0, "form": "The guest is on a site of Hf, 0.06 Å from its centre. Empty or shared sites: C (2.4 Å from the guest), C (2.4 Å from the guest), Hf (3.3 Å from the guest). An atom of C (4.0 Å from the guest) lies off the sites, 1.48 Å from an atom of C. An atom of C (4.0 Å from the guest) lies off the sites, 1.48 Å from an atom of C."}, "B": {"energy, eV": 0.43, "form": "The guest is on a site of Hf, 0.06 Å from its centre. Empty or shared sites: C (2.4 Å from the guest), C (2.4 Å from the guest), Hf (3.3 Å from the guest). An atom of C (3.3 Å from the guest) lies off the sites, 1.38 Å from an atom of C. An atom of C (3.8 Å from the guest) lies off the sites, 1.44 Å from an atom of C."}, "C": {"energy, eV": 0.87, "form": "The guest is on a site of Hf, 0.15 Å from its centre. Empty or shared sites: C (2.2 Å from the guest), Hf (3.2 Å from the guest). An atom of C (3.4 Å from the guest) lies off the sites, 1.48 Å from an atom of C."}, "D": {"energy, eV": 0.73, "form": "The guest is on a site of Hf, 0.15 Å from its centre. Empty or shared sites: C (2.2 Å from the guest), Hf (3.3 Å from the guest). An atom of C (2.9 Å from the guest) lies off the sites, 1.34 Å from an atom of C."}, "E": {"energy, eV": 3.55, "form": "The guest is on a site of Hf, 0.13 Å from its centre. Empty or shared sites: C (2.3 Å from the guest), C (2.3 Å from the guest), Hf (3.3 Å from the guest). An atom of C (3.0 Å from the guest) lies off the sites, 1.35 Å from an atom of C. An atom of C (3.7 Å from the guest) lies off the sites, 1.52 Å from an atom of C."}, "F": {"energy, eV": 1.66, "form": "The guest lies off the sites, 1.07 Å from the nearest. Empty or shared sites: Hf (1.1 Å from the guest), C (1.3 Å from the guest), C (2.4 Å from the guest), Hf (2.5 Å from the guest). An atom of C (2.2 Å from the guest) lies off the sites, 1.46 Å from an atom of C. An atom of C (3.1 Å from the guest) lies off the sites, 1.35 Å from an atom of C."}, "G": {"energy, eV": 0.99, "form": "The guest is on a site of Hf, 0.07 Å from its centre. Empty or shared sites: C (2.3 Å from the guest), Hf (3.2 Å from the guest). An atom of C (4.0 Å from the guest) lies off the sites, 1.35 Å from an atom of C."}, "H": {"energy, eV": 1.84, "form": "The guest is on a site of Hf, 0.15 Å from its centre. Empty or shared sites: C (2.3 Å from the guest), C (4.1 Å from the guest). An atom of C (2.9 Å from the guest) stands on a site of Hf. An atom of C (3.7 Å from the guest) lies off the sites, 1.37 Å from an atom of C."}, "I": {"energy, eV": 2.3, "form": "The guest is on a site of Hf, 0.39 Å from its centre. Empty or shared sites: Hf (3.7 Å from the guest), C (4.3 Å from the guest). An atom of C (2.3 Å from the guest) lies off the sites, 1.34 Å from an atom of C."}, "J": {"energy, eV": 2.3, "form": "The guest is on a site of Hf, 0.48 Å from its centre. Empty or shared sites: C (2.1 Å from the guest), Hf (3.4 Å from the guest). An atom of C (1.9 Å from the guest) lies off the sites, 1.24 Å from an atom of C."}, "K": {"energy, eV": 0.83, "form": "The guest is on a site of Hf, 0.11 Å from its centre. Empty or shared sites: C (2.2 Å from the guest), Hf (3.3 Å from the guest). An atom of C (3.6 Å from the guest) lies off the sites, 1.33 Å from an atom of C."}}, "hops": [{"from": "A", "to": "B", "in which": "an atom of C moves 1.31 Å", "top, eV": 0.74}, {"from": "B", "to": "C", "in which": "an atom of C moves 1.56 Å", "top, eV": 1.5}, {"from": "C", "to": "D", "in which": "an atom of C moves 0.73 Å", "top, eV": 1.07}, {"from": "D", "to": "E", "in which": "an atom of C moves 2.09 Å", "top, eV": 4.62}, {"from": "E", "to": "F", "in which": "an atom of Hf moves 2.71 Å, an atom of C moves 1.75 Å and the guest moves 1.01 Å", "top, eV": 4.54}, {"from": "F", "to": "G", "in which": "an atom of C moves 2.11 Å and the guest moves 1.01 Å", "top, eV": 3.61}, {"from": "G", "to": "H", "in which": "an atom of C moves 1.71 Å", "top, eV": 2.47}, {"from": "H", "to": "I", "in which": "an atom of C moves 1.71 Å", "top, eV": 2.76}, {"from": "I", "to": "H", "in which": "an atom of C moves 1.71 Å", "top, eV": 2.76}, {"from": "H", "to": "G", "in which": "an atom of C moves 1.71 Å", "top, eV": 2.47}, {"from": "G", "to": "F", "in which": "an atom of C moves 2.11 Å and the guest moves 1.01 Å", "top, eV": 3.61}, {"from": "F", "to": "E", "in which": "an atom of Hf moves 2.71 Å, an atom of C moves 1.75 Å and the guest moves 1.01 Å", "top, eV": 4.54}, {"from": "E", "to": "D", "in which": "an atom of C moves 2.09 Å", "top, eV": 4.62}, {"from": "D", "to": "J", "in which": "an atom of C moves 1.64 Å", "top, eV": 2.62}, {"from": "J", "to": "K", "in which": "the guest moves 3.44 Å and an atom of C moves 1.54 Å", "top, eV": 3.6}, {"from": "K", "to": "C", "in which": "an atom of C moves 0.77 Å", "top, eV": 1.17}, {"from": "C", "to": "B", "in which": "an atom of C moves 1.56 Å", "top, eV": 1.5}, {"from": "B", "to": "A", "in which": "an atom of C moves 1.31 Å", "top, eV": 0.74}]}, "notes_on_the_results": {"doubts": ["A host atom's hop limits the path, and atoms can take wrong sites well under its top. Cycles with two host atoms on wrong sites weren't tried, so the barrier is an upper bound."]}, "run_times": ["r²SCAN relaxation of the perfect supercell, in our DFT code (128 atoms): 133 s on 16 vCPUs (AMD EPYC).", "r²SCAN single points at the full cutoff, on the fine mesh with a search for lower electronic states, and on the coarse mesh, in our DFT code, 2 runs (127 to 128 atoms): 469 to 802 s each on 32 vCPUs (AMD EPYC, Intel Xeon).", "single points in PBEsol, RPBE, optB86b-vdW, in our DFT code, 2 runs (127 to 128 atoms): 216 to 237 s each on 8 vCPUs (AMD EPYC).", "relaxations of a reference crystal or molecule in each functional, in our DFT code, 8 runs (1 to 8 atoms): 5 to 24 s each on 8 vCPUs (AMD EPYC, Intel Xeon).", "a search for forms and paths with the learned potential PET-OMat-S 1.0, which only proposes structures (127 atoms): 2,957 s on 8 vCPUs (Intel Xeon).", "a stretch of the search for the lowest path, which is many r²SCAN relaxations and elastic bands, in our DFT code, 2 runs (127 atoms): 1,027 to 1,761 s each on one H100.", "a search for forms and paths with the learned potential PET-MAD-S 1.6, which only proposes structures (127 atoms): 8,703 s on 8 vCPUs (AMD EPYC).", "r²SCAN single points at the full cutoff, on the fine mesh with a search for lower electronic states, and on the coarse mesh, in our DFT code, 4 runs (127 to 128 atoms): 49 to 102 s each on one H100.", "single points in PBEsol, RPBE, optB86b-vdW, in our DFT code, 2 runs (127 to 128 atoms): 13 to 30 s each on one H100.", "a search for single sites' forms with the learned potential PET-OMat-S 1.0, which only proposes structures, 2 runs (127 to 128 atoms): 95 to 692 s each on 4 vCPUs (AMD EPYC).", "r²SCAN relaxations of one site, in our DFT code, 2 runs (127 to 128 atoms): 187 to 1,408 s each on 8 vCPUs (AMD EPYC, AMD EPYC 9755)."]}